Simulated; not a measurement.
{"formula": "V3O5", "space_group": "P2/c", "property": "lattice thermal conductivity", "of": {"temperature_K": 300}, "method": {"name": "the phonons' Boltzmann equation with three-phonon, four-phonon and isotope scattering but none by spins, and wave-like tunnelling between branches, on forces from r²SCAN+U", "program": "The DFT code, phono3py 4.13 and FourPhonon 1.3, with our own scripts for the force constants", "known_error": "Our test against measurement left out runs that failed such a check."}, "notes": ["The forces are those of the ferromagnetic state that was calculated, at 0 K. Heat that the spins carry is left out, and so is their scattering of phonons. That scattering would lower the lattice's part, above all where the spins are disordered. In our test at 300 K, MnF₂, MnO and MnTe, and NiO and Fe₂O₃ with a U, came out at 0.7 to 1.4 times their measured conductivities, but Cr₂O₃ at 3.4 times.", "An element's sites are numbered in the order in which the structure lists them.", "Wavevectors q are in the reciprocal axes of the conventional cell.", "The remaining notes are on the crystal's structure and ground state.", "In our tests on oxides, the gap in r²SCAN with a U missed measured ones by 0.5 eV on average, and was about as often too wide as too narrow.", "r²SCAN+U can choose the wrong magnetic order, or give one to a crystal that really has none."], "caution": "Some of these results are doubtful; see the notes after them.", "structure": {"cell": {"a": 9.862, "b": 5.083, "c": 6.96, "beta": 109.14}, "sites": [["V", "2a", 0, 0, 0], ["V", "2b", 0.5, 0.5, 0], ["V", "4g", 0.1301, 0.495, 0.4082], ["V", "4g", 0.3662, 0.0032, 0.0916], ["O", "2e", 0, 0.1853, 0.25], ["O", "2f", 0.5, 0.2951, 0.25], ["O", "4g", 0.0781, 0.3413, 0.6357], ["O", "4g", 0.1992, 0.15, 0.0345], ["O", "4g", 0.3142, 0.3404, 0.4777], ["O", "4g", 0.4181, 0.1509, 0.863]], "relaxed_in": "r²SCAN+U (U = 1 eV on V)", "starting_structure": "a measured one from the Crystallography Open Database"}, "values": {"conductivity_W_per_m_K": null}, "ground_state": {"method": "r²SCAN+U", "program": "dft", "energy_above_hull_meV_per_atom": 0, "magnetic_order": "ferromagnetic"}, "notes_on_the_results": {"notes": ["The conductivity isn't settled, since the fitted force constants miss the cubic forces by 27.8%, where the limit is 25%. That is a failure of the fit, which in a magnet or a metal can come of the electrons changing their state as the atoms move.", "The solution itself came to 12.1 W/(m K), as a mean over directions. That and the figures below may be far off, and count as no values. The force constants were fitted to the forces in 70 randomly displaced supercells, with Born charges found by perturbation theory with PBEsol+U, on the crystal as relaxed in that, with a U of 2.4 eV on V.", "By direction, the solution came to 11.3 W/(m K) along a, 12.9 along b and 12.4 along c.", "The heat capacity is 3.00 MJ/(m³ K). In displacements as large as classical thermal motion's, the cubic forces are 17% of the harmonic ones. The strongest bonds set that figure, which says little of a loosely held atom. Over all the modes, most of which carry little heat, the phonons' widths are on average 1.2% of their frequencies. Four-phonon collisions make 2% of the scattering of those that carry the heat.", "Half of the heat is carried by phonons below 91 cm⁻¹, and nine tenths below 212, in a spectrum that reaches 729. Half is carried by free paths of over 55 nm, in modes that hold 0.71% of the heat capacity. Half is carried by phonons that are faster than 4.2 km/s, and half by those that live longer than 10 ps. These medians follow whichever modes still carry the heat, so more scattering can raise them.", "By frequency, in steps of 50 cm⁻¹ from zero, the shares of the heat are 18, 39, 24, 8, 4 and 3%, with 4% above 300. By branch, counted from the lowest at each wavevector, the first 6 carry 26, 21, 21, 7, 6 and 2%, and the other 90 together 17%.", "These are the 8 modes with the largest shares of the heat on this mesh of 175 wavevectors, each with its number of equivalent wavevectors, its frequency, speed and lifetime, and their joint share: branch 3 at q = (0, 1/7, 0), ×2, 80 cm⁻¹, 8.4 km/s, 24 ps, 4.3%; branch 3 at q = (1/5, 0, 0), ×2, 62 cm⁻¹, 8.5 km/s, 24 ps, 3.0%; branch 1 at q = (0, 0, 1/5), ×2, 42 cm⁻¹, 4.5 km/s, 61 ps, 3.0%; branch 3 at q = (1/5, 0, −1/5), ×2, 87 cm⁻¹, 8.1 km/s, 17 ps, 2.7%; branch 1 at q = (1/5, 0, 0), ×2, 25 cm⁻¹, 3.5 km/s, 130 ps, 2.6%; branch 4 at q = (1/5, 1/7, 0), ×4, 99 cm⁻¹, 7.5 km/s, 12 ps, 2.6%; branch 3 at q = (0, 0, 1/5), ×2, 85 cm⁻¹, 8.1 km/s, 14 ps, 2.3%; branch 2 at q = (1/5, 0, 0), ×2, 32 cm⁻¹, 4.5 km/s, 64 ps, 2.2%. The modes nearest Γ also stand for the longer waves that the mesh misses, so their shares, and those of the lowest frequencies, depend on the mesh.", "It would be 2% higher without four-phonon scattering, the same with one isotope of each element, and the same by relaxation times. Tunnelling between modes gives 6% of it, or 0.73 W/(m K), which is left out of the shares of the heat above. Our own correction for the longest sound waves, which phono3py's mesh samples poorly, gives 17% of the conductivity. In grains of 100 nm, whose walls scatter every phonon, it is 7.56 W/(m K), or 62% as much. That includes 0.74 W/(m K) of tunnelling, which was calculated again with the walls' scattering added to the modes' widths. Of the heat in those grains, tunnelling aside, half is carried below 113 cm⁻¹ and nine tenths below 259, and the lowest three branches carry 55%. With tunnelling, the conductivity within such a grain is 6.80 W/(m K) along a, 8.12 along b and 8.05 along c. Tunnelling isn't calculated again for the mean values without four-phonon scattering and with one isotope of each element, but is held at 0.73 W/(m K).", "By the fitted force constants, the lowest optical mode at Γ is 92 cm⁻¹, moving the atoms mostly along c, with 76% of its kinetic energy on V (24% on V3 and 20% on V4) and 24% on O; and the lowest mode of the waves that double the cell, at q = (1/2, 0, 0), is 61 cm⁻¹, moving the atoms mostly along c, with 68% of its kinetic energy on V (41% on V4 and 26% on V2) and 32% on O (13% on O6). A mode can be low because its atoms are heavy, so these shares needn't show which atom is held most loosely.", "A separate calculation of its harmonic spectrum, by frozen waves, found no imaginary mode at its own wavevectors."]}, "run_times": {"this_property": ["Drawing of randomly displaced supercells: 5 s on 4 vCPUs (AMD EPYC).", "r²SCAN+U single point, 17 runs (spin-polarised): from 2.1 min (160 atoms, 6 k-points) to 27 min (160 atoms, 2×2×2 k-mesh) on 16 vCPUs, summing to 1.9 h.", "r²SCAN+U single point, 14 runs (spin-polarised): from 6 s (96 atoms, 2×2×2 k-mesh) to 12 s (160 atoms, 2×2×2 k-mesh) on one H100 GPU, summing to 2.3 min.", "r²SCAN+U single point, 43 runs (spin-polarised): from 3.2 min (96 atoms, 8 k-points) to 91 min (128 atoms, 4 k-points) on 4 vCPUs, summing to 7.9 h.", "PBEsol+U single point, 2 runs (32 atoms, 36 k-points, spin-polarised): 33 to 38 s each on 4 vCPUs (AMD EPYC).", "PBEsol+U single point (32 atoms, 144 k-points, spin-polarised): 32 s on 16 vCPUs (AMD EPYC).", "PBEsol+U search for the lowest filling of the orbitals (32 atoms, 8 k-points, spin-polarised, light settings): 3.2 min on 4 vCPUs (AMD EPYC).", "PBEsol+U relaxation, 2 runs (32 atoms, spin-polarised): 28 s (120 k-points, 2 steps) and 61 s (60 k-points, 11 steps) on 16 vCPUs (AMD EPYC).", "PBEsol+U single point with band energies, 3 runs (32 atoms, 120 k-points, spin-polarised): from 24 s (bands at 10 k-points) to 61 s (bands at 132 k-points) on 16 vCPUs (AMD EPYC), summing to 2.1 min.", "PBEsol+U DFPT permittivity and Born charges with their ground state (32 atoms, 120 k-points, further k-points of its own for the field's response, spin-polarised): 3.4 min on 16 vCPUs (AMD EPYC).", "phono3py and FourPhonon, phonon Boltzmann transport with three-phonon scattering and randomly sampled four-phonon processes, after a fit of force constants to given forces (32 atoms, 175 three-phonon q-points): 11 min on 16 vCPUs (AMD EPYC).", "Together these used 67 vCPU-hours and 2.3 min of an H100."]}}